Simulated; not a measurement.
{"formula": "KZn4(BO3)3", "space_group": "P2/c", "property": "relaxed structure and ground state", "method": {"name": "PBE0", "program": "dft", "in_general": "The crystal is relaxed with density functional theory in a plane-wave PAW code, using PBE0, a hybrid functional with a quarter of exact exchange, with spin. DFT starts from a learned potential's guess (PET-MAD or PET-OMat) where that lies near the starting structure, and from the starting structure too where the guess goes far. A few collinear magnetic orders are tried wherever a moment survives, and the relaxation keeps the starting symmetry unless such an order lowers it. All this is at 0 K, for perfectly ordered crystals, without zero-point energy, spin–orbit coupling, a Hubbard U or long-range dispersion forces. Here r²SCAN relaxes each crystal first and searches its magnetic orders. PBE0 then relaxes it again on a coarser k-mesh, and its energy is corrected to the usual mesh by the change that r²SCAN shows between the two. In HSE06, where we tested it, that leaves an error of about 2 meV per atom in an insulator, and up to 20 in a metal. Where both functionals give a crystal no moments and a gap of over 0.15 eV, and r²SCAN shows that the coarser mesh displaces its structure, that is corrected in the same way."}, "structure": {"cell": {"a": 6.946, "b": 5.003, "c": 12.704, "beta": 93.8}, "sites": [["K", "2e", 0, 0.1772, 0.25], ["Zn", "4g", 0.21, 0.3379, 0.5592], ["Zn", "4g", 0.489, 0.1482, 0.1241], ["B", "2f", 0.5, 0.6518, 0.25], ["B", "4g", 0.187, 0.1479, 0.9529], ["O", "2f", 0.5, 0.3763, 0.25], ["O", "4g", 0.0352, 0.2411, 0.8932], ["O", "4g", 0.262, 0.1072, 0.4355], ["O", "4g", 0.2746, 0.2928, 0.0357], ["O", "4g", 0.4096, 0.2107, 0.6676]], "relaxed_in": "PBE0", "starting_structure": "a measured one from the Crystallography Open Database", "before_relaxation": {"space_group": "P2/c", "cell": {"a": 6.882, "b": 4.994, "c": 12.575, "beta": 92.95}, "sites": [["K", "2e", 0, 0.2044, 0.25], ["Zn", "4g", 0.2083, 0.3351, 0.5602], ["Zn", "4g", 0.4894, 0.1532, 0.1239], ["B", "2f", 0.5, 0.6592, 0.25], ["B", "4g", 0.1901, 0.1554, 0.9513], ["O", "2f", 0.5, 0.3815, 0.25], ["O", "4g", 0.0417, 0.2567, 0.8897], ["O", "4g", 0.2575, 0.1056, 0.4347], ["O", "4g", 0.2755, 0.2961, 0.035], ["O", "4g", 0.4067, 0.204, 0.668]]}}, "values": {"volume_Å3_per_atom": 12.96, "density_g_per_cm3": 3.6, "formation_energy_eV_per_atom": -2.066, "band_gap_eV": 5.45, "least_direct_gap_eV": 5.49, "magnetic_order": "none"}, "measured": ["Measured at an unlisted temperature: a = 6.882 Å, b = 4.994 Å, c = 12.575 Å and β = 92.95° (Chen et al., Solid State Sciences, 2004; COD 1510922). The relaxed volume is 2.1% larger. In the measured cell, the relaxed fractional coordinates put every atom within 0.14 Å of its measured place."], "notes_on_the_results": {"notes": ["Relaxed KZn₄(BO₃)₃: space group P2/c, 34 atoms in the primitive cell, 12.96 Å³ per atom, 3.60 g/cm³", "Neighbours: K has 8 O (4 at 2.77 to 2.90 and 4 at 3.43 to 3.47 Å) [4 more O at 3.61 to 3.65 Å]. Zn1 and Zn2 have 4 O at 1.91 to 2.00 Å [ZnO₄ tetrahedron, angles 102 to 121°]. B1 and B2 have 3 O at 1.34 to 1.40 Å. O1 and O5 have 1 B at 1.37 to 1.38 Å and 2 Zn at 1.96 to 1.99 Å. O2 has 1 B at 1.34 Å, 1 Zn at 1.91 Å (B–O–Zn 126°) and 2 K at 2.77 and 3.43 Å. O3 has 1 B at 1.40 Å, 2 Zn at 1.94 and 2.00 Å and 1 K at 2.90 Å. O4 has 1 B at 1.38 Å, 2 Zn at 1.93 and 1.94 Å and 1 K at 3.47 Å. The shortest Zn–Zn distance is 3.18 Å, K–B 3.25 Å and K–Zn 3.79 Å.", "Formation energy: −2.066 eV per atom, from bcc K (space group Im-3m), hcp Zn (space group P6_3/mmc), α-rhombohedral B (space group R-3m) and O₂ molecules.", "Magnetism: no moments.", "r²SCAN had relaxed the crystal to 12.64 Å³ per atom.", "Band gap (PBE0): 5.45 eV, indirect, from the zone-boundary point k = (0.5, 0.5, 0) to Γ. The least direct gap is 5.49 eV, at Γ. On this structure r²SCAN's gap is 3.38 eV, and its least direct gap is 3.41 eV. Here k is in the reciprocal axes of the conventional cell."]}, "run_times": {"this_calculation": ["The learned potential PET-MAD, first guess at the structure, which DFT may not use (34 atoms): 19 s on 4 vCPUs (Intel Xeon).", "r²SCAN single point, 3 runs (34 atoms): from 8 s (24 k-points, spin-polarised) to 9 s (96 k-points) on 16 vCPUs (AMD EPYC), summing to 26 s.", "r²SCAN single point (34 atoms, 8 k-points): 7 s on 4 vCPUs (AMD EPYC).", "r²SCAN relaxation (34 atoms, 24 k-points, 5 steps): 7 s on 16 vCPUs (AMD EPYC).", "PBE0 relaxation (34 atoms, 8 k-points, 6 steps): 43 s on 16 vCPUs (AMD EPYC).", "r²SCAN single point with band energies, 2 runs (34 atoms, 24 k-points): 5 s (bands at 26 k-points) and 9 s (bands at 77 k-points) on 16 vCPUs (AMD EPYC).", "PBE0 single point with band energies (34 atoms, 18 k-points, bands at 1 k-point): 28 s on 16 vCPUs (AMD EPYC).", "Together these used 33 vCPU-minutes."]}}